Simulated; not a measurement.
{"material": "amorphous Hf₅₃Si₂₄Al₂₃ oxide", "nominal_atomic_percent": {"Al": 7.97, "Hf": 18.37, "O": 65.34, "Si": 8.32}, "how_its_cells_were_made": "The learned potential PET-MAD-S 1.6 cooled 6 melts of about 99 atoms (starting temperature 4300 to 4500 K) at 95 to 99 K/ps, with its pressure corrected to DFT's, to 45% of their starting temperature, and then to 300 K in a few ps. VASP, in r²SCAN+rVV10 without spin, then relaxed each glass's atoms and volume at 0 K. Springs kept the hot anions from pairing. So fast a quench leaves more disorder than a real glass has, and the composition may really crystallise or unmix.", "cells": 6, "density": {"method": "The volume that VASP's r²SCAN+rVV10 gave after the learned potential's quench.", "known_error": "It was 4% from the measured density (root mean square) in 45 oxide glasses and dense films.", "g_per_cm3": 6.42}, "thermal_conductivity": {"method": "Calculated by the harmonic theory of Allen and Feldman, in r²SCAN+rVV10 without spin, by our plane-wave PAW DFT code. That relaxed each cell's atoms again at its volume, to 0.003 eV/Å, and found its force constants by perturbation theory, at 500 eV and Γ. They were interpolated to 4×4×4 wavevectors, with the long-ranged forces of the Born charges. A mode's diffusivity sums its couplings to the others by the heat flux, and we gave that sum's delta function a Gaussian's standard deviation of 1.2 to 1.4 meV, which is four spacings of the lower half of the modes. The modes have Bose–Einstein statistics, and the structure is frozen at every temperature. Anharmonicity, the long free paths of sound waves, any electrons' heat and a film's interfaces are left out.", "known_error": "It usually reads low, and it failed its check on films. For about 55 bulk oxide glasses at room temperature, it gave a median 0.8 of the measured value, and 0.65 to 1.1 for eight in ten. About a quarter of those were measured as diffusivities, which we multiplied by our own heat capacities. For 19 oxide and nitride films the median was 0.8 too, but that range was 0.5 to 1.6, and it predicted the changes between one laboratory's films no better than assuming none. In–Zn and In–Ga–Zn oxides read 0.45 to 0.75, and no oxide of Hf or Zr could be checked. Other temperatures are nearly unchecked, and the cold values can be much lower still, as Si₃N₄'s was at 100 K.", "numerical_tests": "In tests on three to fourteen oxide cells each, other k-points, a higher cutoff or HSE06 moved the value at 300 K by under 2%. Twice the atoms moved Al₂O₃'s by 2%, and SiO₂'s by −1 ± 8%. VASP's force constants, with our own sum, agreed within 3% in two cells.", "at_300_k_w_per_m_k": 0.731, "its_standard_error_over_the_cells": 0.008, "by_cell_at_300_k_w_per_m_k": {"1": 0.743, "2": 0.722, "3": 0.75, "4": 0.705, "5": 0.748, "6": 0.718}, "thermal_diffusivity_at_300_k_mm2_per_s": 0.315, "by_temperature_w_per_m_k": {"100 K": 0.344, "150 K": 0.483, "200 K": 0.591, "250 K": 0.671, "300 K": 0.731, "400 K": 0.81, "500 K": 0.856, "600 K": 0.885}}, "minimum_thermal_conductivity": {"method": "Cahill and Pohl's formula, for comparison, with the speeds of sound from Voigt's averages of VASP's r²SCAN+rVV10 elastic constants. For those a learned potential proposed how the ions follow a strain.", "known_error": "For about 75 oxides and nitrides, the value at 300 K was a median 1.0 times the measured one, and 0.7 to 1.6 for eight in ten. Such cells' Young's moduli average about a fifth under the measured ones, so the speeds are probably a tenth low.", "longitudinal_and_transverse_speeds_km_per_s": [4.99, 2.69], "at_300_k_w_per_m_k": 0.96, "at_high_temperature_w_per_m_k": 1.1}, "thermodynamics": {"method": "Our harmonic sums over the same r²SCAN+rVV10 modes of our DFT code, at constant volume.", "known_error": "They weren't checked against measurements. They leave out anharmonicity, expansion, the glass transition and the configurational entropy.", "heat_capacity_j_per_g_k": {"100 K": 0.139, "150 K": 0.214, "200 K": 0.275, "250 K": 0.324, "300 K": 0.362, "400 K": 0.414, "500 K": 0.446, "600 K": 0.466}, "vibrational_entropy_at_300_k_j_per_k_and_mole_of_atoms": 17.4, "zero_point_energy_mev_per_atom": 81.4}, "vibrations": {"method": "Our sums over the same harmonic r²SCAN+rVV10 modes and Allen–Feldman diffusivities of our DFT code, with the cells pooled. A participation ratio is 1 where all atoms share a mode's energy equally.", "known_error": "They weren't checked against measurements. In four cells of various glasses, VASP's wavenumbers agreed within about 5 cm⁻¹ (root mean square). So small a cell describes the lowest band poorly, and overstates a localised mode's participation ratio.", "columns": ["per cent of the modes", "their mean diffusivity in mm²/s", "per cent of the conductivity at 300 K", "their mean participation ratio at Γ", "per cent of the infrared intensity at Γ, by the Born charges of every cell"], "by_wavenumber_per_cm": {"0 to 100": [7.9, 0.546, 19.6, 0.19, 0.7], "100 to 200": [15.5, 0.347, 23.7, 0.29, 3.2], "200 to 300": [13.8, 0.285, 16.0, 0.39, 8.4], "300 to 400": [13.4, 0.292, 14.3, 0.37, 14.0], "400 to 500": [12.6, 0.272, 10.8, 0.35, 15.5], "500 to 600": [10.7, 0.251, 7.2, 0.3, 12.2], "600 to 700": [7.9, 0.255, 4.4, 0.25, 12.9], "700 to 800": [5.5, 0.209, 2.0, 0.18, 7.4], "800 to 900": [4.4, 0.142, 0.9, 0.1, 8.0], "900 to 1000": [4.3, 0.145, 0.6, 0.1, 8.4], "1000 to 1100": [3.1, 0.172, 0.4, 0.08, 7.3], "1100 to 1200": [0.8, 0.084, 0.0, 0.04, 2.1]}}, "dielectric_response": {"method": "Perturbation theory in r²SCAN+rVV10 by our DFT code, on a shifted 2×2×2 mesh, with the ions' part from the harmonic modes at Γ. One soft mode can dominate that part in a cell, so these are medians over every cell.", "known_error": "These weren't themselves checked against measurements. In 356 oxide cells both constants were a median 2% above those of a method in VASP, whose static constant erred by about 25% against measured oxides. That one was 1.6 to 1.8 times too high for five of nine films with much La or Zr, and only 0.4 to 0.6 of the four highest measured constants, those of Nb₂O₅, SrTa₂O₆, LaLuO₃ and a bismuth borate.", "electronic_dielectric_constant": 3.47, "static_dielectric_constant": 12.1, "mean_born_charges_e": {"Al": 2.94, "Hf": 4.7, "O": -2.11, "Si": 3.44}}, "run_times": ["r²SCAN+rVV10 relaxation, perturbation theory with a field and Allen–Feldman sums in our DFT code, 6 runs (98 to 104 atoms): 548 to 807 s each on 16 vCPUs (AMD EPYC)."]}